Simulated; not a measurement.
{"formula": "NaCl", "space_group": "Fm-3m", "property": "sound speeds, the Debye temperature, and rough estimates of the thermal conductivity", "method": {"name": "Christoffel's equation for sound, starting from the crystal as relaxed in r²SCAN+rVV10", "program": "dft", "run_in": "r²SCAN+rVV10", "by_quantity": ["Debye temperature, longitudinal speed of sound, transverse speed of sound: r²SCAN+rVV10, from the elastic constants"], "in_general": "The elastic constants, from strained cells in the ground state's own method, give the speeds and the Debye temperature. Cahill's model gives the conductivity of a glass, and Slack's formula a rough one for the crystal, with no scattering calculated and the anharmonicity guessed from Poisson's ratio. In our test on 51 measured crystals, with r²SCAN's elastic constants, Slack's was typically off by a factor of 2.6, either way. The ground state's own program gives the stresses. Our own scripts fit the elastic constants to them, and apply the published formulas."}, "structure": {"cell": {"a": 5.567}, "sites": [["Na", "4a", 0, 0, 0], ["Cl", "4b", 0.5, 0.5, 0.5]], "relaxed_in": "r²SCAN+rVV10", "starting_structure": "a measured one from the Crystallography Open Database"}, "values": {"longitudinal_sound_speed_of_a_polycrystal_in_km/s": 4.88, "shear_sound_speed_of_a_polycrystal_in_km/s": 2.84, "Debye_mean_of_the_sound_speeds_in_km/s": 3.11, "highest_sound_speed_in_any_direction_in_km/s": 5.4, "lowest_sound_speed_in_any_direction_in_km/s": 2.47, "acoustic_impedance_of_a_polycrystal_in_MRayl": 11.0, "Debye_temperature_from_the_elastic_constants_in_K": 333, "least_lattice_thermal_conductivity_at_300_K_by_Cahill's_model_in_W/(m_K)": 0.7, "lattice_thermal_conductivity_at_300_K_by_Slack's_formula_in_W/(m_K)": 9.3}, "notes_on_the_results": {"notes": ["Sound, from the elastic constants by the DFT code's r²SCAN+rVV10: in a polycrystal 4.88 km/s lengthwise and 2.84 in shear, from a bulk modulus of 29.5 GPa, a shear modulus of 18.1 GPa and a density of 2.25 g/cm³. Its acoustic impedance is 11.0 MRayl.", "The three waves' speeds in km/s are 5.40, 2.47 and 2.47 along a. Over all directions they range from 2.47 to 5.40.", "Debye temperature: 333 K, from a mean speed of 3.11 km/s, which is over the single crystal's directions and weights the slowest waves most.", "Cahill's model gives 0.70 W/(m K) at 300 K for the conductivity that its lattice would have as a glass, which is roughly the least that it could have.", "Slack's formula gives 9.3 W/(m K) at 300 K, for 2 atoms in the primitive cell and a Grüneisen parameter of 1.48, which is only guessed from Poisson's ratio, 0.25. No scattering of phonons was calculated."]}, "run_times": {"this_calculation": ["r²SCAN+rVV10 relaxation in a fixed cell for the elastic constants, 2 runs (2 atoms, 432 k-points, 1 step): 3 s each on 4 vCPUs (Intel Xeon)."]}}